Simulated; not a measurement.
{"formula": "BaRhTeO6", "space_group": "P312", "property": "magnetic ground state among collinear orders", "method": {"name": "r²SCAN", "program": "dft", "known_error": "On insulators without a U in our tests, it told rightly whether a magnet has a net moment or is an antiferromagnet in 124 of 135, missed measured ordered moments by 0.4 μB on average, and gave an order to 9 of 22 that really have none. Its competing phases and elements may have used one too. Put on one zero, their energies agreed within 0.13 meV per atom in nine of ten, but about one magnetic run in fifty ended in another state."}, "notes": ["The moments are spins alone, and a site's is that within a sphere whose radius is about 0.4 of its atom's shortest bond. That holds only a third to three quarters of a 4d or 5d ion's spin.", "The values with spin–orbit coupling rest on a further run, with no atom moved and the spins started along c. All the others leave it out.", "The magnetic orders were compared without spin–orbit coupling, which is strong on Rh, and can change which is lowest.", "The nearest spins form triangles, whose three spins can't all be opposed. So a non-collinear order, which this search leaves out, may be lower."], "caution": "Some of these results are doubtful; see the notes after them.", "structure": {"cell": {"a": 5.238, "c": 5.807}, "sites": [["Ba", "1a", 0, 0, 0], ["Rh", "1d", "1/3", "2/3", 0.5], ["Te", "1f", "2/3", "1/3", 0.5], ["O", "6l", 0.3844, 0.0073, 0.6891]], "relaxed_in": "r²SCAN", "starting_structure": "a calculated one from the Alexandria database"}, "values": {"magnetic_order": "antiferromagnetic", "kind_of_order_is_decided_in_this_method": false, "net_moment_μB_per_formula_unit": 0.0, "site_moments_μB": {"Rh": [0.5, -0.5], "O": [0.12, -0.12, 0.0]}, "with_spin_orbit": {"sizes_of_spin_moments_μB": {"Rh": 0.5}}, "without_it_on_the_same_k_points": {"sizes_of_spin_moments_μB": {"Rh": 0.5}}, "list_of_orders_from_another_structure_or_filling": [{"order": "the ground state's order (spins opposed in 2/3 of the Rh–Rh pairs at 5.23 Å and half at 5.82 Å)", "energy_meV_per_magnetic_atom": -9.8}, {"order": "spins opposed in 2/3 of the Rh–Rh pairs at 5.23 Å and all at 5.82 Å", "energy_meV_per_magnetic_atom": -7.8}, {"order": "spins opposed in 2/3 of the Rh–Rh pairs at 5.23 Å and none at 5.82 Å", "energy_meV_per_magnetic_atom": -7.6}, {"order": "parallel spins", "energy_meV_per_magnetic_atom": 0}]}, "ground_state": {"method": "r²SCAN", "program": "dft", "energy_above_hull_meV_per_atom": 7}, "notes_on_the_results": {"notes": ["By their coarse meshes of k-points, the list's energies can be several meV off.", "The runs in the list of orders had another structure, spin state or filling of the orbitals than the ground state, so their energies don't measure the coupling of its spins.", "The magnetic order is undecided, since the lowest states are too close to rank with confidence. One of them has a net moment of 1.0 μB per formula unit, and the values are for another. Spins are opposed in 2/3 of the Rh–Rh pairs at 5.24 Å and in half at 5.81 Å.", "This is the lowest state found from eight collinear starts. The list's distances and energies, per Rh, are from rougher runs with fewer k-points, on the structure to which parallel spins first relaxed. With the two compared states relaxed and with the full k-points, this state lies 0.7 meV per Rh below parallel spins. The gap depends on the order: in r²SCAN and on the same k-points, another state, with a net moment of 1.0 μB per formula unit, has a gap that is 0.19 eV narrower. The list leaves out further states, from +4.0 up. In the list, the state at 0 is a metal.", "Parallel spins gain 97 meV per Rh on leaving the crystal's symmetry, under which the electrons share a degenerate level's orbitals equally. That comes from filling some of those orbitals rather than others, together with the distortion, and mostly from the filling if the atoms hardly move. The comparison of the orders allows for it.", "In its magnetic order, a distortion strains the crystal by up to 0.8% and shifts atoms by up to 0.07 Å, which is averaged out in the structure that is given. Before that averaging, Rh has 6 O (2 at 1.94, 1 at 2.02 and 3 at 2.03 Å).", "Without a U, the gap in r²SCAN of a compound with moments on an open d shell can be several times too narrow."]}}